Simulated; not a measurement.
{"formula": "Ag5IO6", "space_group": "R-3c", "property": "the band gap in LAK, TASK, mTASK or HLE17, semilocal stand-ins for a hybrid", "method": {"name": "a meta-GGA made for gaps, starting from the crystal as relaxed in r²SCAN", "program": "VASP 6.6.1", "settings": {"functional": "TASK"}, "run_in": "TASK", "in_general": "Each meta-GGA is self-consistent on the ground state's structure and magnetic order, without spin–orbit coupling. Against measured gaps, our mean signed errors for s–p semiconductors and for insulators over 4.5 eV were: TASK +0.1 and −0.5 eV, mTASK +0.4 and +0.5, LAK −0.2 and −2.4, HLE17 −0.3 and −1.7, and r²SCAN −0.6 and −2.5. All were low for oxides with empty d shells, and TASK averaged −0.7 in oxides and fluorides. VASP gives the levels, and our own scripts find the band edges. Any check in GPAW calls Libxc through a wrapper of our own for LAK and HLE17, and makes some of its PAW files afresh."}, "structure": {"cell": {"a": 5.9, "c": 32.557}, "sites": [["Ag", "12c", 0, 0, 0.1486], ["Ag", "18e", 0.2962, 0, 0.25], ["I", "6b", 0, 0, 0], ["O", "36f", 0.051, 0.2873, 0.4666]], "relaxed_in": "r²SCAN", "starting_structure": "a measured one from the Crystallography Open Database"}, "values": {"band_gap_in_TASK_in_eV": 0.69, "excess_of_the_least_direct_gap_over_the_band_gap_in_TASK_in_eV": 0.06}, "notes_on_the_results": {"notes": ["Band gap in TASK, by VASP, on the structure that r²SCAN gave: 0.69 eV, indirect, from a point near k = (0, 0.36, 0.22) to Γ. The least direct gap is 0.75 eV, at Γ. Here k is in the reciprocal axes of the conventional cell.", "Band gap in r²SCAN itself, by our DFT code in the ground state: 0.31 eV, indirect, from the zone-boundary point k = (0, 0.5, 1) to Γ."]}, "run_times": {"this_calculation": ["VASP, TASK ground state and band-edge search (24 atoms, 64 k-points): 20 min on 16 vCPUs (Intel Xeon)."]}}